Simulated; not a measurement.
{"formula": "Si2ON2", "space_group": "Cmc2_1", "property": "a dopant's or impurity's charge states, levels and formation energy", "of": {"defect": "interstitial Zn"}, "series": ["Guests between the atoms in Si2ON2 (Cmc2_1)", "Zn between the atoms in different crystals"], "results": {"r²SCAN": {"method": {"name": "r²SCAN supercell at one k-point, searched from several starting structures in PBEsol, with more supplied afterwards, corrected for its size, and set against HSE06's band edges, with the energies of the states that are stable or nearly so from a larger supercell of 160 atoms", "program": "VASP 6.6.1 for the supercells and the alignment of the band edges, and our DFT code for the host's permittivities, gap in HSE06 and competing phases, with our own scripts for the search, the relaxations and the size correction", "known_error": "As it's run here, against 10 measured levels of interstitials (all in Si or Ge), this method was 0.08 eV off on average, or 7% of the gap (18% at worst), where guessing mid-gap is 27% off. Any that it didn't find in the gap (2) count as at its edge. That passed our mark. The tests of the method as it's run here weren't blind: the calculation, and our rules for which values count, were refined after results on those cases had been seen, though nothing was fitted to them. Formation energies were checked only for 8 interstitial 3d metals in Si, and were 0.43 eV (16%) from measured ones on average, and mostly too low.", "formation_energies": "They are VASP's, all lowered by 0.02 eV, which is our DFT code's difference from it on single points at a charge of +1, each with its own elements. That is because VASP's PAW files here are lighter. At a charge of −4 the shifted energy still lies about 0.11 eV above our DFT code's."}, "values": {"host_band_gap_in_HSE06_eV": 6.62, "stable_charges": [2, 1, 0, -2, -4], "further_charges_may_be_stable": true, "transition_levels": [{"charges": "+2/+1", "above_valence_band_eV": 2.98, "below_conduction_band_eV": 3.63}, {"charges": "+1/0", "above_valence_band_eV": 3.49, "below_conduction_band_eV": 3.13}, {"charges": "0/-2", "above_valence_band_eV": 5.79, "below_conduction_band_eV": 0.83}, {"charges": "-2/-4", "above_valence_band_eV": 6.2, "below_conduction_band_eV": 0.42}], "formation_energy_with_fermi_level_at_valence_band_top_eV": {"+2": -2.87, "+1": 0.11, "0": 3.6, "-1": 9.78, "-2": 15.18, "-3": 21.95, "-4": 27.58}, "formation_energy_with_fermi_level_in_mid_gap_eV": 3.42, "growth_for_these_energies": {"favours_the_defect": "most", "chemical_potentials_from_elements_at_0_K_eV": {"Zn": 0.0}, "in_equilibrium_with": ["elemental Zn"]}, "unpaired_electrons": {"+2": 0, "+1": 1, "0": 0, "-2": 0, "-4": 0}, "capture_of_a_carrier": {"charge_before": 0, "captures": "hole", "zero_phonon_line_eV": 3.49, "relaxation_energy_eV": 1.04, "mean_phonon_energy_meV": 63, "huang_rhys_factor": 16.4, "classical_barrier_to_nonradiative_capture_eV": 1.43, "emission_peak_if_radiative_eV": 2.44, "emission_width_at_300_K_eV": 0.66}}, "bader_charges": {"method": "Bader's partition of r²SCAN's density in our DFT code, on VASP's structures and spins, in units of e. They are usually much smaller than formal charges.", "doubt": "For this defect, or for many in silicon, our DFT code warned of the partition, or left some electrons in basins without a nucleus. So all these charges may be far off.", "by_the_cell's_charge": {"+2": {"guest": 1.29, "nearest_neighbours": [{"element": "O", "count": 3, "mean_charge": -1.66, "in_the_perfect_crystal": -1.7}, {"element": "N", "count": 2, "mean_charge": -2.3, "in_the_perfect_crystal": -2.41}]}, "+1": {"guest": 0.71, "nearest_neighbours": [{"element": "Si", "count": 2, "mean_charge": 3.26, "in_the_perfect_crystal": 3.26}, {"element": "O", "count": 3, "mean_charge": -1.69, "in_the_perfect_crystal": -1.7}, {"element": "N", "count": 4, "mean_charge": -2.39, "in_the_perfect_crystal": -2.41}]}, "0": {"guest": 0.1, "nearest_neighbours": [{"element": "Si", "count": 4, "mean_charge": 3.26, "in_the_perfect_crystal": 3.26}, {"element": "O", "count": 3, "mean_charge": -1.71, "in_the_perfect_crystal": -1.7}, {"element": "N", "count": 6, "mean_charge": -2.42, "in_the_perfect_crystal": -2.41}]}, "−2": {"guest": 0.14, "nearest_neighbours": [{"element": "Si", "count": 4, "mean_charge": 2.79, "in_the_perfect_crystal": 3.26}, {"element": "O", "count": 1, "mean_charge": -1.71, "in_the_perfect_crystal": -1.7}, {"element": "N", "count": 6, "mean_charge": -2.41, "in_the_perfect_crystal": -2.41}]}, "−4": {"guest": 1.23, "nearest_neighbours": [{"element": "O", "count": 1, "mean_charge": -1.58, "in_the_perfect_crystal": -1.7}, {"element": "N", "count": 3, "mean_charge": -2.32, "in_the_perfect_crystal": -2.41}]}}}, "second_code": {"method": "Our DFT code repeated the stable states in r²SCAN as single points on VASP's structures and spins, with its own PAW files and its own energies of the elements. It then searched each for a lower electronic state, with the spin free and the atoms held. The structures, the band edges, any change in a larger supercell and any hydrogen-like estimate are taken from the first calculation, so those aren't checked.", "levels_above_valence_band": {"(+2/+1)": {"VASP_eV": 2.98, "dft_eV": 3.04, "difference_as_percent_of_the_gap": 0.9}, "(+1/0)": {"VASP_eV": 3.49, "dft_eV": 3.51, "difference_as_percent_of_the_gap": 0.3}, "(0/−2)": {"VASP_eV": 5.79, "dft_eV": 5.78, "difference_as_percent_of_the_gap": -0.1}, "(−2/−4)": {"VASP_eV": 6.2, "dft_eV": 6.14, "difference_as_percent_of_the_gap": -0.9}}, "formation_energy_from_the_elements_in_mid_gap": {"VASP_eV": 3.44, "dft_eV": 3.42, "difference_as_percent": -0.7}, "search_by_charge": {"+2": "It found no state more than 0.05 eV lower.", "+1": "It found no state more than 0.05 eV lower.", "0": "It found no state more than 0.05 eV lower.", "−2": "It found no state more than 0.05 eV lower.", "−4": "It found no state more than 0.05 eV lower."}}, "g0w0": {"method": "Our DFT code ran G₀W₀ from r²SCAN, without spin–orbit coupling, on the host's own cell, with a k-mesh of 3×3×3, and on the defect's closed shells, with the supercell's 80 sites and one k-point. A closed shell's quasiparticle gives the level with the atoms held, and our own code corrects that for the cell's size, taking its charge as a point. VASP's energy of the relaxation that follows is added where an electron leaves, and subtracted where one arrives. A level that takes several electrons at once is the mean of its steps. These levels weren't converged in the cell's size or checked against measurements, and a d or f level can depend strongly on the functional from which G₀W₀ starts.", "host's_gap_eV": 7.62, "levels": {"(+2/+1)": {"r²SCAN's_level_as_percent_of_HSE06's_gap": 45, "G₀W₀'s_level_above_its_valence_band_eV": 3.58, "as_percent_of_its_gap": 47, "steps": [{"from_charge": 2, "to_charge": 1, "G₀W₀'s_level_with_the_atoms_held_eV": 4.91, "r²SCAN's_relaxation_energy_eV": 1.33, "change_in_a_larger_supercell_eV": 0.01}]}, "(+1/0)": {"r²SCAN's_level_as_percent_of_HSE06's_gap": 53, "G₀W₀'s_level_above_its_valence_band_eV": 3.99, "as_percent_of_its_gap": 52, "steps": [{"from_charge": 0, "to_charge": 1, "G₀W₀'s_level_with_the_atoms_held_eV": 2.95, "r²SCAN's_relaxation_energy_eV": 1.04}]}, "(0/−2)": {"r²SCAN's_level_as_percent_of_HSE06's_gap": 88, "G₀W₀'s_level_above_its_valence_band_eV": 6.46, "as_percent_of_its_gap": 85, "steps": [{"from_charge": 0, "to_charge": -1, "G₀W₀'s_level_with_the_atoms_held_eV": 8.06, "r²SCAN's_relaxation_energy_eV": 1.11, "change_in_a_larger_supercell_eV": 0.03}, {"from_charge": -2, "to_charge": -1, "G₀W₀'s_level_with_the_atoms_held_eV": 4.35, "r²SCAN's_relaxation_energy_eV": 1.43, "change_in_a_larger_supercell_eV": 0.16}]}}}}, "HSE06": {"method": {"name": "HSE06 supercell at one k-point, with the atoms relaxed from where r²SCAN left them after a search in PBEsol, and from the structures that were supplied afterwards, and corrected for its size, with r²SCAN's changes of energy in a larger supercell of 160 atoms", "program": "Our DFT code, after the semilocal runs in VASP 6.6.1, with our own scripts for the search, the relaxations and the size correction", "known_error": "As it's run here, against 9 measured levels of interstitials (all in Si or Ge), this method was 0.13 eV off on average, or 12% of the gap (28% at worst), where guessing mid-gap is 26% off. Any that it didn't find in the gap (2) count as at its edge. That missed our pass mark, since it lacked over a fifth of the levels. It gave no value for 1 more. The tests of the method as it's run here weren't blind: the calculation, and our rules for which values count, were refined after results on those cases had been seen, though nothing was fitted to them."}, "values": {"host_band_gap_eV": 6.6, "stable_charges": [2, 1, 0, -2, -4], "further_charges_may_be_stable": true, "transition_levels": [{"charges": "+2/+1", "above_valence_band_eV": 2.99, "below_conduction_band_eV": 3.61}, {"charges": "+1/0", "above_valence_band_eV": 3.44, "below_conduction_band_eV": 3.15}, {"charges": "0/-2", "above_valence_band_eV": 5.75, "below_conduction_band_eV": 0.84}, {"charges": "-2/-4", "above_valence_band_eV": 6.05, "below_conduction_band_eV": 0.55}], "capture_of_a_carrier": {"charge_before": 0, "captures": "hole", "zero_phonon_line_eV": 3.44, "relaxation_energy_eV": 1.11, "mean_phonon_energy_meV": 67, "huang_rhys_factor": 16.6, "classical_barrier_to_nonradiative_capture_eV": 1.22, "emission_peak_if_radiative_eV": 2.33, "emission_width_at_300_K_eV": 0.69}}}, "DD-RSH-CAM": {"method": {"name": "DD-RSH-CAM supercell at one k-point, with the atoms relaxed from where r²SCAN left them after a search in PBEsol, and from the structures that were supplied afterwards, and corrected for its size, with r²SCAN's changes of energy in a larger supercell of 160 atoms", "program": "Our DFT code, after the semilocal runs in VASP 6.6.1, with our own scripts for the search, the relaxations and the size correction", "known_error": "As it's run here, against 9 measured levels of interstitials (all in Si or Ge), this method was 0.23 eV off on average, or 20% of the gap (54% at worst), and mostly too high, where guessing mid-gap is 26% off. Any that it didn't find in the gap (2) count as at its edge. That missed our pass mark, since it lacked over a fifth of the levels. It gave no value for 1 more. The tests of the method as it's run here weren't blind: the calculation, and our rules for which values count, were refined after results on those cases had been seen, though nothing was fitted to them."}, "values": {"host_band_gap_eV": 8.13, "stable_charges": [2, 1, 0, -4], "further_charges_may_be_stable": true, "transition_levels": [{"charges": "+2/+1", "above_valence_band_eV": 3.94, "below_conduction_band_eV": 4.19}, {"charges": "+1/0", "above_valence_band_eV": 4.58, "below_conduction_band_eV": 3.55}, {"charges": "0/-4", "above_valence_band_eV": 7.0, "below_conduction_band_eV": 1.13}], "capture_of_a_carrier": {"charge_before": 2, "captures": "electron", "zero_phonon_line_eV": 4.19, "relaxation_energy_eV": 1.41, "mean_phonon_energy_meV": 65, "huang_rhys_factor": 21.5, "classical_barrier_to_nonradiative_capture_eV": 1.37, "emission_peak_if_radiative_eV": 2.78, "emission_width_at_300_K_eV": 0.77}}}}, "agreement": "The functionals r²SCAN, HSE06 and DD-RSH-CAM agree that this defect can turn positive (a donor level) or negative (an acceptor level), but not on its charges: in r²SCAN and HSE06 it is stable at a charge of +2, +1, 0, −2 and −4; in DD-RSH-CAM at +2, +1, 0 and −4. A level counts here however deep it is, and needn't dope the crystal. Further charges may be stable in each. Of the levels that can be compared, (+1/0) differs most: r²SCAN, HSE06 and DD-RSH-CAM put it 53%, 52% and 56% of the way up their gaps, and differ by 4% of the gap. These results aren't independent: they share the structures that were supplied, the hybrids otherwise start from r²SCAN's structures and spins, or from each other's, and try no other charge, and r²SCAN takes HSE06's band edges.", "formation_energy_from_the_elements_in_mid_gap": {"about": "The guest comes from its element at 0 K, and any atom that it replaces returns to its own, so no compound limits their chemical potentials. The Fermi level is in the middle of HSE06's gap, and each method has its own lowest charge there. The elements have r²SCAN's structures and magnetic orders in each method, but for weak moments and moves worth under 0.05 eV, and any change that r²SCAN found in a larger supercell is added in each. Unless it's noted otherwise, the r²SCAN and rev-vdW-DF2 values are VASP's, shifted by our DFT code's difference from it on single points in r²SCAN. The HSE06 value comes from the same code and supercells as its levels, with no dispersion forces. The rev-vdW-DF2 value comes from single points in VASP on r²SCAN's structures and spins, at each charge within 0.5 eV of the lowest in r²SCAN. HSE06's and rev-vdW-DF2's formation energies haven't been checked against measurements. The charge in mid-gap is +1 in r²SCAN, +1 in HSE06, 0 in rev-vdW-DF2.", "r²SCAN": {"program": "VASP, shifted towards our DFT code", "charge": 1, "energy_eV": 3.42}, "HSE06": {"program": "our DFT code", "charge": 1, "energy_eV": 3.53, "by_charge_with_fermi_level_at_valence_band_top_eV": {"+2": -2.75, "+1": 0.23, "0": 3.67, "−2": 15.18, "−4": 27.28}}, "rev-vdW-DF2": {"program": "VASP, shifted towards our DFT code", "charge": 0, "energy_eV": 3.15}, "agreement": {"on_the_sign": "they agree", "spread_eV": 0.38, "spread_as_percent_of_the_mean_size": 11}}, "explaining_quantities": {"about": "These are for the first supercell, and the charges that came out stable, except those whose energy is only an estimate. Each functional relaxes from the last one's structure, and stops once it's predicted to gain under 8 meV more (16 in r²SCAN, after its first step), so distances may be a few hundredths of an Å off its own minimum, or still the last one's. One k-point can split bonds that should be equal, by as much as 6% for a soft centre in a narrow gap, and so a splitting of that size doesn't show a real distortion. A guest's move off its site may be false too. Orbitals are Kohn–Sham ones at the supercell's one k-point, which misses the band edges, and count from that functional's own valence-band top with no correction for the cell's charge, so they aren't transition levels. The nearest atoms needn't all be bonded.", "host_band_edges_on_r²SCAN's_structure_with_the_mean_potentials_aligned": {"r²SCAN": {"valence_band_top_eV": 0.0, "conduction_band_bottom_eV": 5.63}, "HSE06": {"valence_band_top_eV": -0.72, "conduction_band_bottom_eV": 5.9}}, "host_static_permittivity_in_r²SCAN_principal_values": [5.4, 6.1, 6.5], "r²SCAN": {"moments_and_shares": "within VASP's atomic spheres", "by_charge": {"+2": {"no_atom_moved_in_this_functional": true, "nearest_atoms_Å": {"N": [2.18, 2.18], "O": [2.18, 2.2, 2.58]}, "largest_move_of_a_host_atom_Å": 0.31, "the_cell's_moment_μB": 0, "highest_filled_orbital": {"eV": -0.25, "percent_on_the_guest": 0}, "lowest_empty_orbital": {"eV": 3.83, "percent_on_the_guest": 56}}, "+1": {"no_atom_moved_in_this_functional": true, "nearest_atoms_Å": {"O": [2.4, 2.42, 2.74], "N": [2.42, 2.42, 2.96, 2.96], "Si": [2.89, 2.89]}, "largest_move_of_a_host_atom_Å": 0.08, "the_cell's_moment_μB": 1, "moment_on_the_guest_μB": 0.41, "highest_filled_orbital": {"eV": 2.47, "percent_on_the_guest": 58}, "lowest_empty_orbital": {"eV": 3.54, "percent_on_the_guest": 61}}, "0": {"nearest_atoms_Å": {"O": [2.53, 2.55, 2.97], "N": [2.72, 2.72, 2.91, 2.91, 2.96, 2.97], "Si": [2.87, 2.87, 2.98]}, "largest_move_of_a_host_atom_Å": 0.35, "the_cell's_moment_μB": 0, "highest_filled_orbital": {"eV": 2.66, "percent_on_the_guest": 61}, "lowest_empty_orbital": {"eV": 6.09, "percent_on_the_guest": 15}}, "-2": {"nearest_atoms_Å": {"O": [2.49, 3.05], "Si": [2.59, 2.67, 2.89, 2.89], "N": [2.78, 2.78, 2.79, 2.79, 2.91, 2.95]}, "largest_move_of_a_host_atom_Å": 1.53, "the_cell's_moment_μB": 0, "highest_filled_orbital": {"eV": 2.78, "percent_on_the_guest": 40}, "lowest_empty_orbital": {"eV": 5.37, "percent_on_the_guest": 32}}, "-4": {"nearest_atoms_Å": {"O": [1.86], "N": [1.92, 1.96, 2.02]}, "largest_move_of_a_host_atom_Å": 3.26, "the_cell's_moment_μB": 0, "highest_filled_orbital": {"eV": 2.69, "percent_on_the_guest": 2}, "lowest_empty_orbital": {"eV": 6.0, "percent_on_the_guest": 2}}}}, "HSE06": {"moments_and_shares": "Hirshfeld's and Voronoi's, in our DFT code", "by_charge": {"+2": {"nearest_atoms_Å": {"N": [2.18, 2.18], "O": [2.18, 2.2, 2.58]}, "largest_move_of_a_host_atom_Å": 0.31, "the_cell's_moment_μB": 0, "highest_filled_orbital": {"eV": -0.27, "percent_on_the_guest": 0}, "lowest_empty_orbital": {"eV": 4.95, "percent_on_the_guest": 43}}, "+1": {"nearest_atoms_Å": {"O": [2.4, 2.43, 2.73], "N": [2.42, 2.42, 2.95, 2.95], "Si": [2.9, 2.9]}, "largest_move_of_a_host_atom_Å": 0.08, "the_cell's_moment_μB": 1, "moment_on_the_guest_μB": 0.5, "highest_filled_orbital": {"eV": 2.85, "percent_on_the_guest": 51}, "lowest_empty_orbital": {"eV": 4.57, "percent_on_the_guest": 50}}, "0": {"nearest_atoms_Å": {"O": [2.54, 2.56, 2.97], "N": [2.73, 2.73, 2.92, 2.92, 2.97, 2.97], "Si": [2.87, 2.87, 2.98]}, "largest_move_of_a_host_atom_Å": 0.35, "the_cell's_moment_μB": 0, "highest_filled_orbital": {"eV": 2.99, "percent_on_the_guest": 53}, "lowest_empty_orbital": {"eV": 6.96, "percent_on_the_guest": 16}}, "-2": {"nearest_atoms_Å": {"O": [2.5, 3.06], "Si": [2.61, 2.69, 2.88, 2.89], "N": [2.78, 2.79, 2.79, 2.79, 2.91, 2.95]}, "largest_move_of_a_host_atom_Å": 1.53, "the_cell's_moment_μB": 0, "highest_filled_orbital": {"eV": 3.14, "percent_on_the_guest": 34}, "lowest_empty_orbital": {"eV": 6.25, "percent_on_the_guest": 22}}, "-4": {"nearest_atoms_Å": {"O": [1.86], "N": [1.93, 1.96, 2.03]}, "largest_move_of_a_host_atom_Å": 3.26, "the_cell's_moment_μB": 0, "highest_filled_orbital": {"eV": 3.0, "percent_on_the_guest": 1}, "lowest_empty_orbital": {"eV": 6.94, "percent_on_the_guest": 2}}}}, "DD-RSH-CAM": {"moments_and_shares": "Hirshfeld's and Voronoi's, in our DFT code", "by_charge": {"+2": {"nearest_atoms_Å": {"N": [2.2, 2.2], "O": [2.23, 2.24, 2.54]}, "largest_move_of_a_host_atom_Å": 0.34, "the_cell's_moment_μB": 0, "highest_filled_orbital": {"eV": -0.29, "percent_on_the_guest": 0}, "lowest_empty_orbital": {"eV": 6.5, "percent_on_the_guest": 44}}, "+1": {"nearest_atoms_Å": {"N": [2.44, 2.44, 2.91, 2.91, 2.99, 2.99], "O": [2.46, 2.48, 2.7], "Si": [2.9, 2.9]}, "largest_move_of_a_host_atom_Å": 0.06, "the_cell's_moment_μB": 1, "moment_on_the_guest_μB": 0.52, "highest_filled_orbital": {"eV": 3.18, "percent_on_the_guest": 53}, "lowest_empty_orbital": {"eV": 6.28, "percent_on_the_guest": 52}}, "0": {"nearest_atoms_Å": {"O": [2.56, 2.6, 2.96], "N": [2.75, 2.75, 2.89, 2.89, 2.94, 2.94], "Si": [2.88, 2.88, 2.99]}, "largest_move_of_a_host_atom_Å": 0.31, "the_cell's_moment_μB": 0, "highest_filled_orbital": {"eV": 3.53, "percent_on_the_guest": 55}, "lowest_empty_orbital": {"eV": 8.6, "percent_on_the_guest": 11}}, "-4": {"nearest_atoms_Å": {"O": [1.85], "N": [1.93, 1.96, 2.04]}, "largest_move_of_a_host_atom_Å": 3.24, "the_cell's_moment_μB": 0, "highest_filled_orbital": {"eV": 3.3, "percent_on_the_guest": 1}, "lowest_empty_orbital": {"eV": 8.56, "percent_on_the_guest": 2}}}}}, "structure": {"host": {"relaxed_in": "r²SCAN", "relaxed_by": "our DFT code", "cell": {"a": 8.885, "b": 5.501, "c": 4.856}, "sites": [["Si", "8b", 0.1768, 0.1507, 0], ["O", "4a", 0, 0.2111, 0.0515], ["N", "8b", 0.2182, 0.1241, 0.6551]], "starting_structure": "a measured one from the Crystallography Open Database"}, "defect_in_r²SCAN": {"supercell_vectors_Å": [[8.885, -5.501, 0.0], [-8.885, -5.501, 0.0], [0.0, -5.501, -9.712]], "the_16_nearest_atoms_from_the_guest_by_charge_Å": {"+2": [["N", -1.79, 1.09, 0.58], ["N", 1.79, 1.09, 0.58], ["O", 0.0, -2.18, 0.06], ["O", 0.0, 0.67, -2.09], ["O", 0.0, 0.62, 2.51], ["Si", -2.94, -0.08, -0.12], ["Si", 2.94, -0.08, -0.12], ["Si", -1.58, 1.02, 2.35], ["Si", 1.58, 1.02, 2.35], ["O", 0.0, 3.03, 0.14], ["N", -2.53, -1.57, 0.65], ["N", 2.53, -1.57, 0.65], ["N", -2.5, -0.22, -1.78], ["N", 2.5, -0.22, -1.78], ["Si", -1.57, 2.73, -0.13], ["Si", 1.57, 2.73, -0.13]], "+1": [["O", 0.0, 0.87, -2.23], ["N", -1.92, 1.31, 0.7], ["N", 1.92, 1.31, 0.7], ["O", 0.0, -2.41, 0.23], ["O", 0.0, 0.85, 2.6], ["Si", -2.89, 0.07, -0.06], ["Si", 2.89, 0.07, -0.06], ["N", 2.49, -1.43, 0.7], ["N", -2.49, -1.43, 0.7], ["N", 2.49, -0.07, -1.73], ["N", -2.49, -0.06, -1.73], ["Si", -1.59, 1.18, 2.4], ["Si", 1.59, 1.18, 2.4], ["Si", 1.59, -2.71, -0.05], ["Si", -1.6, -2.7, -0.05], ["O", 0.0, 3.14, 0.18]], "0": [["O", 0.0, -2.48, 0.49], ["O", 0.0, 1.09, -2.3], ["N", -2.04, 1.55, 0.91], ["N", 2.03, 1.55, 0.91], ["Si", 2.86, 0.26, 0.11], ["Si", -2.86, 0.26, 0.11], ["N", 2.48, -1.25, 0.87], ["N", -2.48, -1.25, 0.87], ["N", 2.51, 0.15, -1.57], ["N", -2.51, 0.15, -1.57], ["O", 0.0, 1.09, 2.76], ["Si", 1.59, -2.52, 0.13], ["Si", -1.59, -2.52, 0.13], ["Si", 1.59, 1.38, -2.35], ["Si", -1.6, 1.38, -2.35], ["O", 0.0, 3.28, 0.37]], "-2": [["O", 0.02, -1.31, -2.12], ["Si", -1.12, 2.31, 0.29], ["Si", 1.24, 2.36, 0.12], ["N", 2.01, -1.69, 0.91], ["N", 2.38, 1.13, 0.89], ["N", -2.4, 1.08, 0.93], ["N", -1.99, -1.72, 0.94], ["Si", 2.86, -0.37, 0.16], ["Si", -2.85, -0.4, 0.19], ["N", -2.48, -0.34, -1.5], ["N", 2.5, -0.3, -1.53], ["O", -0.25, 2.42, 1.84], ["O", 0.01, -1.3, 2.81], ["Si", -1.59, -1.58, -2.27], ["Si", 1.62, -1.56, -2.3], ["N", -1.8, 2.4, -1.49]], "-4": [["O", 1.75, 0.51, 0.41], ["N", -0.43, -0.28, -1.86], ["N", -0.34, -1.77, 0.75], ["N", -1.37, 1.23, 0.85], ["Si", -0.01, -1.77, 2.36], ["Si", -1.35, 0.92, -2.53], ["Si", 0.0, -1.76, -2.46], ["Si", -1.45, 1.02, 2.56], ["Si", -1.55, 2.72, -0.04], ["N", -1.03, 2.43, -1.7], ["Si", -1.28, -2.88, -0.03], ["Si", 3.17, -0.06, 0.03], ["N", -0.43, -0.26, 3.14], ["Si", -3.16, 0.6, 0.42], ["O", 1.58, -2.1, -2.25], ["N", -0.89, -3.06, -1.71]]}}}, "notes": {"on all the methods": ["Charges from +2 to −4 were calculated, in a supercell of 80 atoms whose images lie 10.4 Å apart. There, at one mean-value k-point, away from Γ, VASP relaxed 108 defect structures with PBEsol, and then, with r²SCAN, the best at each charge that the defect held. A relaxation stops, often at its first step in the second functional, once it is predicted to gain under 4 meV more in the first or 8 meV in the second (16 after its first step), and that gain is counted. One that runs out of steps may have up to 50 meV left. The size correction (after Kumagai and Oba) uses a static permittivity of 5.4 to 6.5 by axis. Of the structures in PBEsol, 56 began from random places, at charges of +2, +1, 0, −1, −2 and −3. Where PBEsol left other forms near the best there, the lowest few were relaxed in r²SCAN too. Last, ten in PBEsol began from the best structure of a nearby charge. That stage, with its finds carried to nearby charges, lowered the first supercell's own state by 0.26 eV at −2, 0.24 eV at −3 and 0.72 eV at −4. Since the first supercell's size can decide between close structures, one more of them, at a charge of −2, was relaxed in r²SCAN in a larger one too. No clearly lower state came of that. After all that, two more structures were supplied, since other runs of ours suggested a lower state or a further stable charge. At −3 and −4 there were two that we had reached by relaxations, at this charge or others, from a starting structure with the guest in a host atom's place and that atom beside it. Each was relaxed in r²SCAN in the first supercell and, if it was sound there, in the larger one, which decides. That lowered r²SCAN's own state by 0.19 eV at −3 and 1.17 eV at −4. Each form that we had reached so was also tried in PBEsol at any nearby charge where it seemed promising, and only the best were supplied.", "But for what was supplied, only its likeliest places and some random ones were calculated, so a lower one may have been missed.", "A guest that takes a host atom's site, and leaves that atom between the others, can count as this defect too, but the search often misses such forms. The values aren't compared with those of the two as separate defects, which may cost less.", "At a charge of −4 it has in effect taken one Si's site in the first supercell, so the atom without a site is the host's.", "Only the nearest neighbours are listed, so longer bonds may be left out.", "Every value leaves out spin–orbit coupling, which in r²SCAN hardly changes the host's gap.", "The host was relaxed with its symmetry kept. On a coarser k-mesh that both codes took, VASP's gap with the supercell's PAW files differs from our DFT code's in HSE06 by +0.005 eV (+0.1%), and in DD-RSH-CAM by +0.015 eV (+0.2%).", "DD-RSH-CAM's share of exact exchange comes from the electronic permittivity in r²SCAN, and wasn't made self-consistent. Fitted to the screening in the random-phase approximation on r²SCAN's bands, its inverse range is 1.41 Å⁻¹.", "The search can still miss a lower structure. In 91 settled defects of a random sample, twelve further random starting structures at each charge that they held lowered the least energy at some Fermi level by over 0.1 eV in 11, in r²SCAN's first supercell. The median of those falls was 0.4 eV (17% of the gap), and the largest 1.9 eV. Counting unstable charges too, 27 of 424 states fell by over 0.1 eV. This record's values include no such further random structures.", "At a charge of −2 and −3, the stage with random starts replaced the search's earlier state, for a gain of under 0.5 eV. That earlier state may not have gone on to any larger supercell or hybrid, where it could be the lower. ", "To scale any error here, 0.1 eV is 1.5% of this crystal's gap in HSE06. The tests and other runs of ours that the methods' notes cite mostly used earlier builds of the programs."], "on r²SCAN": ["Aligned by the mean electrostatic potential, HSE06's valence-band top lies 0.72 eV below r²SCAN's, and its conduction-band bottom 0.27 eV above r²SCAN's, whose gap is 5.63 eV with the supercell's settings. Unless it is said below, a deep level stays put while those edges move, so its depth changes by that edge's shift.", "With r²SCAN, VASP also relaxed the states that are stable or nearly so in a larger supercell, of 160 atoms whose images lie 13.2 Å apart, and corrected them likewise. That changed their energies by −0.02 eV at +2, −0.01 eV at +1, −0.01 eV at 0, +0.02 eV at −1, +0.17 eV at −2, −0.08 eV at −3 and +0.01 eV at −4. The results include those changes, while the structures and the relaxation that follows a capture are the first cell's. Any other charge takes the change of the nearest one that was repeated. Counting from the valence-band top, the first cell alone gave (+2/+1) at 2.98 eV; (+1/0) at 3.49 eV; (0/−2) at 5.70 eV; (−2/−4) at 6.28 eV.", "The level (0/−2) takes more than one electron at once (negative U), and there the charge −1 lies 0.39 eV higher. The level (−2/−4) takes more than one electron at once (negative U), and there the charge −3 lies 0.57 eV higher.", "At a charge of +2, it has 3 O at 2.18 to 2.58 Å and 2 N at 2.18 Å. At a charge of +1, with one unpaired electron and 59% of the atoms' spin on one Zn, it has 3 O at 2.40 to 2.74 Å, 4 N at 2.42 to 2.96 Å and 2 Si at 2.89 Å. At a charge of 0, it has 3 O at 2.53 to 2.97 Å, 6 N at 2.72 to 2.97 Å and 4 Si at 2.87 to 2.99 Å. At a charge of −2, it has 1 O at 2.49 Å, 4 Si at 2.59 to 2.89 Å and 6 N at 2.78 to 2.95 Å, and one O atom has moved 1.5 Å away from it. At a charge of −4, it has 1 O at 1.86 Å and 3 N at 1.92 to 2.02 Å, and one Si atom has moved 3.3 Å away from it.", "At a charge of 0 the defect can capture a hole from the valence-band top, which frees 3.49 eV. The atoms then move, by 2.8 amu^½ Å in mass-weighted distance, and give 1.04 eV to phonons, so the emission peaks at 2.44 eV. Of that relaxation, 0.30 eV is the correction for the cell's size, mostly for the ions' polarisation beyond it. The motion and its forces are only those within the cell. By the forces that set off that motion, the phonons' mean energy is 63 meV, and so the Huang–Rhys factor is 16. That makes the band 0.61 eV wide at half its height in the cold, and 0.66 eV at 300 K. The two states' parabolas cross 1.4 eV up, which is the classical barrier to capture without light. Any error in HSE06's gap passes into these energies. Stiff modes rule the phonons' mean energy, so the Huang–Rhys factor is a lower bound. The hole is taken from its band's edge, though by this method it first traps itself in this crystal, by 0.26 eV, which would lower the zero-phonon line by as much. In our tests of an earlier version of this method in GaN, emission peaks were 0.15 to 0.9 eV too low, or 4 to 26% of its gap.", "The study stops at a charge of −4, though the defect may have room for more electrons. So a level may be missing, and the formation energy too high where the Fermi level is high.", "With the Fermi level less than 1.43 eV above the valence-band top its energy is below zero, so it would form until it had pushed the Fermi level back.", "The size correction reaches 3.6 eV in the first supercell, so the energy at a charge of +2, −3 and −4 is less sure. HSE06 often makes so wide a gap too narrow, by a few tenths of an eV or, in the widest, by over 2 eV, so levels may lie further from one edge or both than is given, and one just inside the true gap may be missed. The edges' error also passes into the formation energies of charged states, and of those with a shallow or localised carrier.", "The chemical potentials rest on energies at 0 K in r²SCAN, by our DFT code, of the elements, the host and any competing phases, each relaxed within its symmetry and searched for lower magnetic states in small cells. Those phases were picked from lists of known and predicted crystals by earlier calculations and learned potentials' estimates, so one may have been missed. Unmeasured cells that seem to be only the host with a little of the guest weren't counted.", "Between the charges 0 and −2 this Zn's Bader charge changes by only 0.04 e, so the carriers that make that difference probably lie mostly on the host's atoms."], "on HSE06": ["Our DFT code then relaxed the perfect cell and nine of the defect's structures in HSE06, on the same lattice. The perfect cell's atoms hardly moved. The valence-band top and the gap of 6.60 eV are HSE06's by our DFT code for the crystal's own cell, whose atoms were relaxed likewise, but on a k-mesh and with its symmetry kept. That narrowed the gap by 0.02 eV.", "At each structure's end our DFT code searched for a lower electronic state, with the net spin free. The atoms were held in that search, so it can miss a state that is lower only once they have moved. For the states that count it found none more than 0.03 eV lower.", "Last, this hybrid relaxed the defect straight from each supplied structure. At −3 and −4 that gave the state that counts, whose gain on relaxing is from there.", "With r²SCAN, VASP also relaxed the states that are stable or nearly so in a larger supercell, of 160 atoms whose images lie 13.2 Å apart, and corrected them likewise. That changed their energies by −0.02 eV at +2, −0.01 eV at +1, −0.01 eV at 0, +0.02 eV at −1, +0.17 eV at −2, −0.08 eV at −3 and +0.01 eV at −4. HSE06 wasn't run in that cell, and its energies at those charges are given the same changes. Any other charge takes the change of the nearest one that was repeated.", "As the Fermi level rises through the gap, the defect's charge goes from +2 to +1, then 0, then −2, then −4. (+2/+1) lies 2.99 eV above the valence-band top and 3.61 eV below the conduction-band bottom. (+1/0) lies 3.44 eV above the valence-band top and 3.15 eV below the conduction-band bottom. (0/−2) lies 5.75 eV above the valence-band top and 0.84 eV below the conduction-band bottom. It takes more than one electron at once (negative U), and there the charge −1 lies 0.47 eV higher. (−2/−4) lies 6.05 eV above the valence-band top and 0.55 eV below the conduction-band bottom. It takes more than one electron at once (negative U), and there the charge −3 lies 0.54 eV higher.", "Counting from the valence-band top, the study from r²SCAN's energies, in HSE06's gap of 6.62 eV on r²SCAN's structure, has (+2/+1) at 2.98 eV; (+1/0) at 3.49 eV; (0/−2) at 5.79 eV; (−2/−4) at 6.20 eV.", "At a charge of +2, it has 3 O at 2.18 to 2.58 Å and 2 N at 2.18 Å. At a charge of +1, with one unpaired electron and 51% of the atoms' spin on one Zn, it has 3 O at 2.40 to 2.73 Å, 4 N at 2.42 to 2.95 Å and 2 Si at 2.90 Å. At a charge of 0, it has 3 O at 2.54 to 2.97 Å, 6 N at 2.73 to 2.97 Å and 4 Si at 2.87 to 2.98 Å. At a charge of −2, it has 1 O at 2.50 Å, 4 Si at 2.61 to 2.89 Å and 6 N at 2.78 to 2.95 Å, and one O atom has moved 1.5 Å away from it. At a charge of −4, it has 1 O at 1.86 Å and 3 N at 1.93 to 2.03 Å, and one Si atom has moved 3.3 Å away from it.", "The defect's own relaxation in HSE06 gained 0.01 eV at +2, 0.00 eV at +1, 0.01 eV at 0, 0.01 eV at −1, 0.02 eV at −2, 0.01 eV at −3 and 0.01 eV at −4.", "At a charge of 0 the defect can capture a hole from the valence-band top, which frees 3.44 eV. The atoms then move, by 2.8 amu^½ Å in mass-weighted distance, and give 1.11 eV to phonons, so the emission peaks at 2.33 eV. Of that relaxation, 0.31 eV is the correction for the cell's size, mostly for the ions' polarisation beyond it. The motion and its forces are only those within the cell. By the forces that set off that motion, the phonons' mean energy is 67 meV, and so the Huang–Rhys factor is 17. That makes the band 0.64 eV wide at half its height in the cold, and 0.69 eV at 300 K. The two states' parabolas cross 1.2 eV up, which is the classical barrier to capture without light. Any error in HSE06's gap passes into these energies. Stiff modes rule the phonons' mean energy, so the Huang–Rhys factor is a lower bound. This hybrid's light, as it's calculated here, wasn't checked against measurement.", "The study stops at a charge of −4, though the defect may have room for more electrons. So a level may be missing where the Fermi level is high.", "HSE06 often makes so wide a gap too narrow, by a few tenths of an eV or, in the widest, by over 2 eV, so levels may lie further from one edge or both than is given, and one just inside the true gap may be missed."], "on DD-RSH-CAM": ["Our DFT code then relaxed the perfect cell and nine of the defect's structures in DD-RSH-CAM, on the same lattice. The perfect cell's atoms moved by up to 0.09 Å, which gained 0.27 eV, and the defect's structures were given the same moves beforehand. The valence-band top and the gap of 8.13 eV are DD-RSH-CAM's by our DFT code for the crystal's own cell, whose atoms were relaxed likewise, but on a k-mesh and with its symmetry kept. That narrowed the gap by 0.09 eV. DD-RSH-CAM's share of exact exchange falls from 100% at short range to 31% at long range, which is the inverse of the crystal's electronic permittivity, and is half way between at 0.3 Å.", "At each structure's end our DFT code searched for a lower electronic state, with the net spin free. The atoms were held in that search, so it can miss a state that is lower only once they have moved. For the states that count it found none more than 0.03 eV lower.", "Last, this hybrid relaxed the defect straight from each supplied structure. At −3 and −4 that gave the state that counts, whose gain on relaxing is from there.", "With r²SCAN, VASP also relaxed the states that are stable or nearly so in a larger supercell, of 160 atoms whose images lie 13.2 Å apart, and corrected them likewise. That changed their energies by −0.02 eV at +2, −0.01 eV at +1, −0.01 eV at 0, +0.02 eV at −1, +0.17 eV at −2, −0.08 eV at −3 and +0.01 eV at −4. DD-RSH-CAM wasn't run in that cell, and its energies at those charges are given the same changes. Any other charge takes the change of the nearest one that was repeated.", "As the Fermi level rises through the gap, the defect's charge goes from +2 to +1, then 0, then −4. (+2/+1) lies 3.94 eV above the valence-band top and 4.19 eV below the conduction-band bottom. (+1/0) lies 4.58 eV above the valence-band top and 3.55 eV below the conduction-band bottom. (0/−4) lies 7.00 eV above the valence-band top and 1.13 eV below the conduction-band bottom. It takes more than one electron at once (negative U), and there the charge −1 lies 0.55 eV higher, −2 lies 0.13 eV higher and −3 lies 0.37 eV higher.", "Counting from the valence-band top, the study from r²SCAN's energies, in HSE06's gap of 6.6 eV, has (+2/+1) at 2.98 eV; (+1/0) at 3.49 eV; (0/−2) at 5.79 eV; (−2/−4) at 6.20 eV. That puts (+2/+1) 3.63 eV, (+1/0) 3.13 eV, (0/−2) 0.83 eV and (−2/−4) 0.42 eV below HSE06's conduction-band bottom.", "At a charge of +2, it has 2 N at 2.20 Å and 3 O at 2.23 to 2.54 Å. At a charge of +1, with one unpaired electron and 53% of the atoms' spin on one Zn, it has 4 N at 2.44 to 2.91 Å, 3 O at 2.46 to 2.70 Å and 2 Si at 2.90 Å. At a charge of 0, it has 3 O at 2.56 to 2.96 Å, 6 N at 2.75 to 2.94 Å and 4 Si at 2.88 to 2.99 Å. At a charge of −4, it has 1 O at 1.85 Å and 3 N at 1.93 to 2.04 Å, and one Si atom has moved 3.2 Å away from it.", "At a charge of −2 it can rearrange, but the best such structure that was found misses being stable by 0.13 eV where it comes nearest: it has 3 O at 2.54 to 3.07 Å, 4 Si at 2.64 to 2.90 Å and 6 N at 2.80 to 2.93 Å, and one O atom has moved 1.5 Å away from it.", "The defect's own relaxation in DD-RSH-CAM gained 0.03 eV at +2, 0.01 eV at +1, 0.03 eV at 0, 0.05 eV at −1, 0.14 eV at −2, 0.12 eV at −3 and 0.12 eV at −4.", "At a charge of +2 the defect can capture an electron from the conduction-band bottom, which frees 4.19 eV. The atoms then move, by 2.7 amu^½ Å in mass-weighted distance, and give 1.41 eV to phonons, so the emission peaks at 2.78 eV. Of that relaxation, 0.28 eV is the correction for the cell's size, mostly for the ions' polarisation beyond it. The motion and its forces are only those within the cell. By the forces that set off that motion, the phonons' mean energy is 65 meV, and so the Huang–Rhys factor is 22. That makes the band 0.71 eV wide at half its height in the cold, and 0.77 eV at 300 K. The two states' parabolas cross 1.4 eV up, which is the classical barrier to capture without light. Any error in DD-RSH-CAM's gap passes into these energies. Stiff modes rule the phonons' mean energy, so the Huang–Rhys factor is a lower bound. This hybrid's light, as it's calculated here, wasn't checked against measurement.", "The study stops at a charge of −4, though the defect may have room for more electrons. So a level may be missing where the Fermi level is high.", "In our tests on oxides of Zn, Cd or main-group metals, DD-RSH-CAM's gap was usually wider than the measured one, in nine of them by 0.7 eV on average. So this gap may be too wide, and levels may lie nearer one edge or both than is given."]}, "run_times": ["HSE06 single point, with a search for lower states, in our DFT code (80 atoms): 14 s on one H200.", "HSE06 relaxation, with a search for lower states, in our DFT code, 3 runs (80 to 81 atoms): 10 to 20 s each on one H200.", "HSE06 band edges of the host in our DFT code (10 atoms): 11 s on 16 vCPUs (AMD EPYC).", "HSE06 relaxation of the host's own cell in our DFT code (10 atoms): 100 s on 8 vCPUs (Intel Xeon).", "HSE06 band edges of the host in our DFT code (10 atoms): 27 s on 8 vCPUs (Intel Xeon).", "HSE06 relaxation, with a search for lower states, in our DFT code, 5 runs (81 atoms): 261 to 476 s each on 8 vCPUs (AMD EPYC, Intel Xeon).", "DD-RSH-CAM single point, with a search for lower states, in our DFT code (80 atoms): 16 s on one H200.", "DD-RSH-CAM relaxation, with a search for lower states, in our DFT code, 2 runs (80 to 81 atoms): 15 to 22 s each on one H200.", "DD-RSH-CAM band edges of the host in our DFT code (10 atoms): 16 s on 16 vCPUs (AMD EPYC).", "DD-RSH-CAM relaxation of the host's own cell in our DFT code (10 atoms): 52 s on 8 vCPUs (AMD EPYC).", "DD-RSH-CAM band edges of the host in our DFT code (10 atoms): 79 s on 8 vCPUs (Intel Xeon).", "DD-RSH-CAM relaxation, with a search for lower states, in our DFT code, 6 runs (81 atoms): 409 to 1,119 s each on 8 vCPUs (AMD EPYC, Intel Xeon).", "HSE06 relaxation, with a search for lower states, in our DFT code, 2 runs (81 atoms): 14 to 19 s each on one H100.", "HSE06 single point, with a search for lower states, in our DFT code (81 atoms): 545 s on 8 vCPUs (Intel Xeon).", "DD-RSH-CAM relaxation, with a search for lower states, in our DFT code, 2 runs (81 atoms): 22 to 31 s each on one H100.", "DD-RSH-CAM single point, with a search for lower states, in our DFT code (81 atoms): 720 s on 8 vCPUs (Intel Xeon).", "HSE06 single point of a reference in our DFT code (2 atoms): 28 s on 8 vCPUs (AMD EPYC).", "r²SCAN single point, with a search for lower states, in our DFT code, 6 runs (80 to 81 atoms): 29 to 81 s each on 8 vCPUs (AMD EPYC, Intel Xeon).", "r²SCAN single point of a reference in our DFT code (2 atoms): 6 s on 8 vCPUs (AMD EPYC).", "G₀W₀ of the host in our DFT code (10 atoms): 10 s on 16 vCPUs (AMD EPYC).", "G₀W₀ of a doped supercell in our DFT code, 3 runs (81 atoms): 123 to 146 s each on 16 vCPUs (AMD EPYC, Intel Xeon)."]}